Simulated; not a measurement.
{"material": "amorphous SiO₂/largely crystalline HfO₂ with an oxide layer of 75% Mg and 25% B", "family": "dipole layers between amorphous silica and largely crystalline hafnia", "design": {"dopant": "Mg", "codopant": "B", "share": 25}, "added_cations_1e14_per_cm2": {"B": 1.81, "Mg": 5.44}, "method": "Learned potentials made this structure. NEP89 quenched the two films, and PET-MAD relaxed them, and then, with every mass set to 25 u, melted the middle of the stack at 5000 K, held it at 3200 K for 4.5 ps, cooled it to 1400 K in 9 ps and then to 100 K, and relaxed it. r²SCAN at 500 eV (PAW, Γ point, dipole correction) then relaxed it for up to 12 steps, towards 0.12 eV/Å. Atoms tagged 0 stayed where the potentials put them, and those tagged 2 moved as one body. The undoped stacks' and crystalline oxides' values were calculated beforehand in the DFT code, with the same PAW files. A threshold shift is the vacuum step of a blank, which is the same stack with a layer of HfO₂, less this stack's.", "check_against_measurements": "This method missed its check: for six elements, differences between mean shifts were 0.32 V off, where 0.25 was allowed and predicting no change gives 0.44. That supports a large change's direction, and not its size. The other quantities are unchecked.", "limits": "There is no silicon channel, gate metal or fixed charge, and the layer was put at the interface by hand. The potentials have no explicit long-range electrostatics. PET-MAD's energies favour large dipoles more than r²SCAN's do, so it probably exaggerates differences between layers. The slab's free faces can set its gap. The melt's height is fixed by an assumed volume for each oxide, which the added thickness mostly repeats.", "note": "This is one small glass. Its step scatters from glass to glass by 0.6 to 1.2 V, depending on the layer, so only the mean of many is a prediction. A state's shares are as the DFT code divides it among the atoms, and another division would give other shares.", "zero_of_the_shifts": "The blank only adds HfO₂ to HfO₂, which should shift nothing, yet its vacuum step lies 0.26 ± 0.05 V from that of the stack with no layer, for an unknown cause. So the zero of these shifts is unsure by about that much, and those from the blank were mostly more negative than the measured ones. This layer's mean shift is negative from the blank and positive from the stack with no layer, so the calculation doesn't show which way it moves a threshold.", "threshold_shift_of_all_cells_V": {"mean": -0.248, "standard_error": 0.075, "cells": 127, "mean_from_the_stack_with_no_layer": 0.017}, "r2SCAN": {"vacuum_step_hafnia_less_silica_eV": -1.357, "slab_gap_eV": 4.223, "highest_filled_state_shares": {"Si": 0.01, "O": 0.95, "Hf": 0.02, "Mg": 0.01, "B": 0.0}, "lowest_empty_state_shares": {"Si": 0.0, "O": 0.43, "Hf": 0.56, "Mg": 0.01, "B": 0.0}, "threshold_shift_V": -0.785, "largest_force_left_eV_per_angstrom": 0.112, "dopants": {"B": {"effective_coordination_number": 2.98, "oxygen_bond_angstrom": 1.372, "share_of_its_oxygens_on_Si": 0.33, "share_of_its_oxygens_on_Hf": 0.33}, "Mg": {"effective_coordination_number": 3.86, "oxygen_bond_angstrom": 2.027, "share_of_its_oxygens_on_Si": 0.43, "share_of_its_oxygens_on_Hf": 0.71}}, "Si_O_Si_bridges": 41, "oxygens_on_one_Si": 14, "O_O_bonds": 0}, "structure_from_the_learned_potentials": {"cell_angstrom": [10.5, 10.5, 28.0], "elements": "Si Si O O O Si O Si Si O O Si O O Si O O O O O O Si O O Si Si Si Si O O O Si O O O O Si O Si O O O O O Si O O O Si O O Si O Si O O Si O O O Si O Si O O O O O Si O Si O Hf O Hf O O O O O O O O O Hf Hf Hf Hf O O O O O O O Hf Hf Hf O O O O O Hf Hf O O O O Hf O Hf O O O Hf O Hf Hf O Hf O O Hf O O O O Hf Hf Hf O Hf O O O O O Hf O Hf O O O O O O Mg Mg Mg O B O Mg O O O Mg O B Mg", "tags": "11010011101110000100101101000010011000100000001101111100010111110011101111111111112121212122211211222122222122221212212212121221212111212111122211111111111111111", "positions_angstrom": [[7.967, 6.004, 11.98], [5.705, 7.556, 9.62], [6.332, 1.3, 5.249], [3.003, 5.324, 12.271], [5.314, 8.679, 8.457], [4.929, 1.329, 6.103], [2.23, 9.599, 11.871], [8.052, 3.137, 10.48], [0.697, 9.195, 12.196], [9.841, 3.925, 6.976], [6.893, 2.083, 10.692], [8.675, 10.018, 13.261], [1.324, 3.425, 11.519], [1.359, 10.039, 5.496], [8.41, 9.022, 7.443], [3.289, 8.158, 5.676], [5.456, 6.79, 6.472], [7.914, 4.491, 11.47], [3.045, 9.826, 7.689], [9.927, 9.384, 7.014], [4.501, 6.532, 10.057], [8.284, 3.799, 7.438], [1.526, 1.092, 10.544], [0.736, 7.899, 13.237], [10.483, 0.13, 6.141], [0.189, 6.39, 13.08], [7.74, 1.018, 6.024], [6.879, 6.454, 7.167], [4.402, 2.863, 6.183], [0.426, 1.409, 7.011], [6.55, 5.15, 15.36], [3.821, 6.833, 6.455], [3.861, 0.31, 5.413], [2.223, 9.819, 15.113], [7.546, 2.506, 16.24], [8.003, 7.577, 6.838], [0.567, 2.962, 7.402], [3.082, 6.84, 7.933], [0.563, 2.41, 10.512], [7.867, 2.301, 7.01], [8.279, 9.181, 9.035], [9.19, 0.723, 5.27], [6.716, 6.516, 8.786], [3.444, 5.372, 5.829], [4.472, 10.071, 8.462], [1.948, 3.514, 6.828], [3.703, 1.335, 12.238], [4.093, 0.048, 10.025], [2.856, 9.693, 6.058], [6.626, 6.274, 12.881], [9.482, 2.373, 10.882], [3.454, 5.793, 9.08], [6.056, 8.434, 10.916], [7.724, 2.244, 14.64], [8.104, 3.951, 9.03], [0.556, 2.949, 9.02], [3.469, 4.04, 6.778], [10.341, 8.846, 10.843], [7.447, 10.14, 6.805], [8.241, 8.6, 13.877], [1.814, 0.793, 15.644], [10.288, 10.246, 13.045], [1.766, 4.948, 11.326], [9.063, 6.143, 13.263], [3.98, 4.497, 8.283], [5.157, 0.792, 7.636], [2.135, 5.317, 9.824], [8.112, 9.907, 11.646], [2.898, 0.453, 11.179], [7.414, 4.981, 6.742], [8.721, 8.766, 10.574], [8.384, 7.198, 10.965], [7.966, 6.521, 18.536], [1.008, 7.384, 16.55], [5.984, 3.997, 16.941], [5.586, 10.287, 13.066], [7.578, 7.706, 16.875], [6.037, 2.48, 18.569], [9.049, 0.516, 17.759], [9.079, 5.822, 15.976], [3.736, 10.429, 18.693], [9.65, 2.962, 19.091], [2.488, 9.54, 22.742], [3.251, 6.816, 14.07], [2.486, 2.855, 21.217], [0.732, 4.096, 18.591], [5.985, 8.104, 21.222], [2.51, 7.938, 15.491], [4.236, 6.701, 20.736], [2.041, 5.676, 18.63], [9.488, 9.536, 22.747], [7.736, 9.223, 20.93], [2.485, 1.479, 22.689], [9.322, 8.185, 19.101], [6.417, 10.206, 17.972], [4.238, 0.19, 22.314], [5.749, 8.689, 16.775], [7.63, 6.844, 14.96], [2.486, 6.73, 22.692], [0.736, 9.223, 20.927], [0.739, 6.702, 20.735], [3.91, 7.807, 16.93], [0.736, 3.973, 20.924], [5.986, 2.856, 21.217], [7.737, 0.189, 22.315], [2.484, 4.288, 22.743], [7.735, 6.703, 20.736], [9.911, 5.73, 18.57], [4.235, 1.452, 20.733], [7.737, 5.439, 22.316], [0.739, 1.451, 20.731], [9.487, 2.855, 21.216], [7.321, 4.762, 18.197], [5.988, 4.284, 22.746], [5.911, 7.521, 18.858], [4.236, 5.439, 22.318], [7.738, 1.451, 20.732], [4.638, 1.158, 14.102], [0.737, 5.439, 22.314], [9.487, 6.726, 22.69], [2.011, 0.687, 18.894], [4.237, 3.974, 20.929], [2.476, 8.077, 19.168], [9.487, 8.105, 21.221], [0.198, 0.832, 16.023], [4.24, 9.226, 20.925], [9.486, 1.475, 22.685], [2.519, 1.823, 14.619], [2.488, 8.106, 21.22], [4.924, 1.062, 17.604], [0.737, 0.19, 22.313], [4.417, 5.039, 17.533], [3.927, 6.596, 18.63], [0.997, 3.786, 16.593], [5.986, 9.533, 22.751], [4.71, 2.557, 16.142], [9.487, 4.286, 22.744], [2.523, 1.31, 17.031], [10.095, 4.384, 15.29], [4.969, 10.447, 15.822], [0.705, 7.357, 18.497], [5.988, 1.474, 22.684], [7.737, 3.974, 20.927], [5.984, 6.725, 22.692], [0.468, 5.884, 11.595], [2.218, 2.732, 19.122], [3.847, 4.512, 14.317], [5.96, 8.365, 12.953], [6.159, 0.367, 11.25], [8.063, 2.221, 18.199], [6.239, 2.538, 13.906], [10.254, 0.27, 17.228], [0.852, 5.406, 14.162], [5.752, 4.504, 13.722], [5.897, 7.948, 14.93], [0.68, 10.002, 17.951], [8.108, 0.747, 14.121], [2.958, 3.43, 15.823], [8.909, 3.25, 14.187], [3.305, 5.536, 13.606], [8.08, 9.786, 18.881]]}, "structure_after_r2SCAN": {"cell_angstrom": [10.5, 10.5, 28.0], "elements": "Si Si O O O Si O Si Si O O Si O O Si O O O O O O Si O O Si Si Si Si O O O Si O O O O Si O Si O O O O O Si O O O Si O O Si O Si O O Si O O O Si O Si O O O O O Si O Si O Hf O Hf O O O O O O O O O Hf Hf Hf Hf O O O O O O O Hf Hf Hf O O O O O Hf Hf O O O O Hf O Hf O O O Hf O Hf Hf O Hf O O Hf O O O O Hf Hf Hf O Hf O O O O O Hf O Hf O O O O O O Mg Mg Mg O B O Mg O O O Mg O B Mg", "tags": "11010011101110000100101101000010011000100000001101111100010111110011101111111111112121212122211211222122222122221212212212121221212111212111122211111111111111111", "positions_angstrom": [[7.989, 5.996, 11.907], [5.698, 7.551, 9.609], [6.332, 1.3, 5.249], [3.007, 5.289, 12.181], [5.314, 8.679, 8.457], [4.929, 1.329, 6.103], [2.261, 9.59, 11.816], [8.043, 3.113, 10.46], [0.729, 9.201, 12.147], [9.841, 3.925, 6.976], [6.865, 2.081, 10.666], [8.72, 10.006, 13.208], [1.24, 3.442, 11.525], [1.359, 10.039, 5.496], [8.41, 9.022, 7.443], [3.289, 8.158, 5.676], [5.456, 6.79, 6.472], [7.928, 4.466, 11.451], [3.045, 9.826, 7.689], [9.927, 9.384, 7.014], [4.492, 6.528, 10.052], [8.284, 3.799, 7.438], [1.534, 1.105, 10.542], [0.778, 7.906, 13.195], [10.483, 0.13, 6.141], [0.213, 6.404, 13.004], [7.74, 1.018, 6.024], [6.879, 6.454, 7.167], [4.402, 2.863, 6.183], [0.426, 1.409, 7.011], [6.591, 5.133, 15.224], [3.821, 6.833, 6.455], [3.861, 0.31, 5.413], [2.295, 9.831, 14.919], [7.597, 2.518, 16.098], [8.003, 7.577, 6.838], [0.567, 2.962, 7.402], [3.082, 6.84, 7.933], [0.54, 2.398, 10.506], [7.867, 2.301, 7.01], [8.279, 9.181, 9.035], [9.19, 0.723, 5.27], [6.716, 6.516, 8.786], [3.444, 5.372, 5.829], [4.472, 10.071, 8.462], [1.948, 3.514, 6.828], [3.74, 1.343, 12.185], [4.093, 0.047, 10.005], [2.856, 9.693, 6.058], [6.645, 6.284, 12.784], [9.455, 2.314, 10.842], [3.448, 5.788, 9.076], [6.067, 8.434, 10.89], [7.752, 2.242, 14.499], [8.104, 3.951, 9.03], [0.556, 2.949, 9.02], [3.469, 4.04, 6.778], [10.364, 8.833, 10.808], [7.447, 10.14, 6.805], [8.338, 8.582, 13.83], [1.814, 0.787, 15.448], [10.329, 10.266, 12.98], [1.744, 4.938, 11.27], [9.092, 6.142, 13.183], [3.98, 4.497, 8.283], [5.157, 0.792, 7.636], [2.119, 5.268, 9.764], [8.134, 9.891, 11.614], [2.913, 0.461, 11.151], [7.414, 4.981, 6.742], [8.744, 8.755, 10.55], [8.407, 7.184, 10.894], [8.054, 6.468, 18.352], [1.089, 7.35, 16.365], [6.037, 3.966, 16.784], [5.584, 10.256, 13.037], [7.657, 7.733, 16.749], [6.09, 2.466, 18.462], [9.024, 0.481, 17.497], [9.112, 5.772, 15.873], [3.676, 10.391, 18.558], [9.738, 2.88, 18.898], [2.584, 9.48, 22.546], [3.346, 6.808, 13.932], [2.582, 2.795, 21.02], [0.812, 4.049, 18.424], [6.082, 8.044, 21.026], [2.569, 7.943, 15.317], [4.332, 6.641, 20.54], [2.115, 5.622, 18.437], [9.584, 9.476, 22.551], [7.832, 9.163, 20.733], [2.582, 1.419, 22.493], [9.411, 8.137, 18.911], [6.42, 10.19, 17.914], [4.334, 0.13, 22.118], [5.788, 8.676, 16.673], [7.678, 6.849, 14.866], [2.583, 6.67, 22.496], [0.833, 9.163, 20.73], [0.835, 6.642, 20.539], [3.956, 7.774, 16.762], [0.832, 3.913, 20.728], [6.082, 2.796, 21.02], [7.834, 0.129, 22.119], [2.58, 4.228, 22.547], [7.831, 6.643, 20.54], [9.982, 5.669, 18.416], [4.331, 1.392, 20.536], [7.833, 5.379, 22.119], [0.835, 1.391, 20.535], [9.583, 2.795, 21.02], [7.376, 4.722, 18.035], [6.084, 4.224, 22.549], [5.973, 7.473, 18.676], [4.332, 5.379, 22.121], [7.834, 1.391, 20.536], [4.659, 1.15, 14.056], [0.833, 5.379, 22.118], [9.583, 6.666, 22.493], [1.954, 0.648, 18.692], [4.333, 3.914, 20.732], [2.539, 8.019, 18.973], [9.583, 8.045, 21.024], [0.187, 0.791, 15.768], [4.336, 9.166, 20.729], [9.583, 1.415, 22.489], [2.533, 1.851, 14.471], [2.584, 8.046, 21.023], [4.937, 1.035, 17.558], [0.834, 0.13, 22.116], [4.452, 4.987, 17.349], [3.992, 6.547, 18.438], [1.018, 3.751, 16.431], [6.082, 9.473, 22.554], [4.742, 2.496, 16.04], [9.583, 4.226, 22.547], [2.476, 1.284, 16.857], [10.116, 4.35, 15.142], [4.995, 10.421, 15.77], [0.781, 7.289, 18.31], [6.084, 1.414, 22.488], [7.833, 3.914, 20.73], [6.08, 6.665, 22.495], [0.488, 5.938, 11.508], [2.302, 2.687, 18.932], [3.898, 4.494, 14.21], [5.907, 8.327, 12.884], [6.178, 0.359, 11.242], [8.104, 2.196, 18.048], [6.265, 2.524, 13.79], [10.23, 0.234, 16.967], [0.888, 5.398, 14.054], [5.801, 4.498, 13.577], [5.947, 7.936, 14.834], [0.649, 9.98, 17.712], [8.12, 0.726, 14.05], [2.995, 3.411, 15.706], [8.932, 3.237, 14.017], [3.355, 5.514, 13.497], [8.152, 9.727, 18.675]]}, "run_times": ["melt and quench of 2 cells with the learned potential PET-MAD, 64 runs (161 atoms): 2,740 to 5,607 s each on 4 vCPUs (AMD EPYC, Intel Xeon).", "r²SCAN relaxation, 128 runs (161 atoms): 110 to 922 s each on 16 vCPUs (AMD EPYC, Intel Xeon).", "HSE06 single point, 4 runs (161 atoms): 529 to 701 s each on 16 vCPUs (AMD EPYC, Intel Xeon)."]}